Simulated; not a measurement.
{"formula": "HfVO4F", "space_group": "C2/m", "property": "Seebeck coefficient against doping and temperature", "of": {"carriers": "electrons"}, "method": {"name": "Boltzmann equation at a constant relaxation time, on r²SCAN's bands with spin–orbit coupling", "program": "The DFT code and BoltzTraP2 26.3.1", "known_error": "In our only tests with gaps over 1 eV in r²SCAN, on three oxides and TiCoSb, whose gaps reach 2.2 eV, it fell short of all 14 measured coefficients, typically by a third."}, "notes": ["BoltzTraP2 interpolated the bands from 128 k-points that symmetry leaves distinct, and misses further points near the edges by about 1 meV.", "Each mass is that of one parabolic band with as many electrons and the same conductivity or Seebeck coefficient.", "The values without an axis are for grains of all orientations side by side. In so low a symmetry the axes are the conductivity's principal ones, which are found anew at each doping and temperature.", "While one sign of carrier conducts, the coefficient depends on how the relaxation time changes with energy, and not on its length. The second set of values has scattering in proportion to the density of states, which in doped crystals missed measurements by more, nearly always falling short, and sometimes had the wrong sign.", "The highest power factor is sought among the dopings of 10¹⁷ to 10²¹ per cm³ that give the coefficient the carriers' own sign, and leave the Fermi level within 0.5 eV of the gap.", "Doping only moves the Fermi level in the static crystal's bands, which is crude at 10²¹ per cm³. Phonon drag and polarons are left out, and whether the crystal can be so doped or so heated isn't calculated.", "The remaining notes are on the crystal's structure and ground state.", "In our tests on thirteen oxides of pentavalent V, the gap in r²SCAN was from 13% narrower than the measured one to 30% wider, and more often wider."], "structure": {"cell": {"a": 8.967, "b": 6.745, "c": 6.49, "beta": 108.62}, "sites": [["Hf", "4i", 0.2147, 0, 0.1036], ["V", "4i", 0.3473, 0, 0.7097], ["O", "4i", 0.2523, 0, 0.4434], ["O", "4i", 0.4573, 0, 0.2341], ["O", "8j", 0.2071, 0.3079, 0.1509], ["F", "4i", 0.0158, 0, 0.8301]], "relaxed_in": "r²SCAN", "starting_structure": "a calculated one from the Alexandria database"}, "values": {"net_doping_per_cm3": [1e+18, 1e+19, 1e+20, 1e+21], "seebeck_coefficient_microvolt_per_K": {"300 K": [-575, -378, -189, -46], "600 K": [-665, -467, -272, -104], "900 K": [-733, -535, -339, -160]}, "seebeck_coefficient_with_scattering_by_density_of_states_microvolt_per_K": {"300 K": [-523, -326, -146, -2], "600 K": [-610, -412, -217, -38], "900 K": [-669, -471, -274, -86]}, "seebeck_coefficient_by_axis_microvolt_per_K": {"best conducting": {"300 K": [-572, -375, -187, -44], "600 K": [-662, -464, -269, -101], "900 K": [-729, -531, -335, -156]}, "second": {"300 K": [-577, -380, -191, -39], "600 K": [-662, -464, -269, -97], "900 K": [-729, -531, -335, -156]}, "third": {"300 K": [-580, -383, -195, -59], "600 K": [-679, -481, -287, -123], "900 K": [-750, -551, -355, -177]}}, "conductivity_over_relaxation_time_1e18_per_ohm_m_s": {"300 K": [0.016, 0.16, 1.6, 12], "600 K": [0.013, 0.13, 1.2, 9.0], "900 K": [0.0083, 0.083, 0.81, 6.3]}, "conductivity_over_relaxation_time_by_axis_1e18_per_ohm_m_s": {"best conducting": {"300 K": [0.025, 0.25, 2.5, 19], "600 K": [0.02, 0.2, 1.9, 14], "900 K": [0.013, 0.13, 1.2, 9.4]}, "second": {"300 K": [0.014, 0.14, 1.4, 11], "600 K": [0.011, 0.11, 1.1, 7.7], "900 K": [0.0072, 0.072, 0.7, 5.4]}, "third": {"300 K": [0.0084, 0.084, 0.84, 7.5], "600 K": [0.0073, 0.073, 0.71, 5.7], "900 K": [0.0051, 0.051, 0.5, 4.1]}}, "fermi_level_above_the_conduction_band_bottom_eV": {"300 K": [-0.11, -0.05, 0.02, 0.17], "600 K": [-0.28, -0.16, -0.03, 0.13], "900 K": [-0.49, -0.31, -0.13, 0.07]}, "conductivity_mass_in_electron_masses": {"300 K": [1.8, 1.8, 1.8, 2.3], "600 K": [2.2, 2.2, 2.3, 3.1], "900 K": [3.4, 3.4, 3.5, 4.5]}, "seebeck_mass_in_electron_masses": {"300 K": [1.9, 1.9, 1.9, 1.5], "600 K": [1.9, 1.9, 1.9, 1.9], "900 K": [2.1, 2.1, 2.1, 2.2]}, "highest_power_factor_over_relaxation_time_1e10_W_per_m_K2_s": {"300 K": 6.0, "600 K": 12, "900 K": 16}, "doping_at_that_power_factor_per_cm3": {"300 K": 2e+20, "600 K": 4e+20, "900 K": 8e+20}, "seebeck_coefficient_at_that_power_factor_microvolt_per_K": {"300 K": -139, "600 K": -170, "900 K": -176}, "gap_of_these_bands_eV": 3.15}, "ground_state": {"method": "r²SCAN", "program": "dft", "energy_above_hull_meV_per_atom": 10, "magnetic_order": "none"}, "notes_on_the_results": {"notes": ["The bands have a gap of 3.15 eV, against a gap of 3.15 eV without spin–orbit coupling.", "Within 0.3 eV of their bottom, the conduction bands have minima at the zone-boundary point k = (0, 0, 0.5) (one valley) and at the zone-boundary point k = (0, 0, 0.5) (one valley, 0.29 eV higher). Here k is in the reciprocal axes of the conventional cell. Valleys with a barrier of under 15 meV between them count as one."]}, "run_times": {"this_property": ["r²SCAN+SOC single point with band energies, 2 runs (14 atoms, 48 k-points): 25 s (bands at 70 k-points) and 30 s (bands at 98 k-points) on 16 vCPUs (Intel Xeon).", "BoltzTraP2, band interpolation and Boltzmann transport (14 atoms, 11 bands, 128 irreducible k-points): 5 s on 4 vCPUs (Intel Xeon).", "BoltzTraP2, band interpolation and search for valleys (14 atoms, 11 bands, 128 irreducible k-points): 3 s on 4 vCPUs (Intel Xeon).", "Together these used 15 vCPU-minutes."]}}